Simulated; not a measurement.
{"formula": "Fe2HfSb", "space_group": "Fm-3m", "property": "Mössbauer parameters", "of": {"nucleus": "121Sb"}, "method": {"name": "r²SCAN", "program": "dft", "known_error": "In our tests its isomer shifts missed 16 measured ones by 0.5 mm/s on average, and its quadrupole couplings missed 83 measured ones of various elements, three of them Sb's, by 10% in the median."}, "notes": ["The parameters are for atoms at rest. Velocities are for the γ ray of 37.13 keV. The coupling is eQVzz, for the ground level's tabulated quadrupole moment Q of −543 mb (Stone, IAEA, INDC(NDS)-0833, 2021).", "The hyperfine field rests on the calculated magnetic order, leaves out its orbital and dipolar parts, and isn't given as a value. At Sb in Pd₂MnSb it was 15% too large (Phys. Rev. C 13, OSTI 7362589).", "The isomer shift is against InSb, from the density at the nucleus by a straight line that is fitted to the measured shifts of 16 sites. In our tests that line put InSb itself at +0.47 mm/s, and not at zero. How well it ranks similar crystals hasn't been tested.", "Spin–orbit coupling is left out, which can move the gradients at and beside Hf and Sb. In our tests it moved some heavy elements' by next to nothing, and Bi's in Bi₂Se₃ by over half.", "The gradients are those of the magnetic state, whose order, uneven filling of the orbitals or slight distortion can give a site a gradient or an asymmetry that the structure's symmetry forbids.", "The remaining notes are on the crystal's structure and ground state.", "r²SCAN puts the magnetic metals Cr, Fe and Co too low in energy beside many of their compounds, so one that has been made can seem unstable, most of all where that element is among its competing phases.", "r²SCAN can give a metal moments that are too large, or that the real one lacks, and can choose the wrong order."], "caution": "The crystal's structure or ground state is in some doubt; see the notes after the results.", "structure": {"cell": {"a": 6.233}, "sites": [["Fe", "8c", 0.25, 0.25, 0.25], ["Hf", "4a", 0, 0, 0], ["Sb", "4b", 0.5, 0.5, 0.5]], "relaxed_in": "r²SCAN", "starting_structure": "a calculated one from the Alexandria database"}, "values": {"sites": {"Sb": {"isomer_shift_mm_per_s": 4.08, "quadrupole_coupling_mm_per_s": 0.85, "Vzz_1e21_V_per_m2": -1.93, "asymmetry": 0, "Vzz_axis": "along ⟨100⟩", "contact_hyperfine_field_T": null}}}, "ground_state": {"method": "r²SCAN", "program": "dft", "energy_above_hull_meV_per_atom": 219, "magnetic_order": "antiferromagnetic"}, "notes_on_the_results": {"notes": ["At Sb the calculation gives a contact hyperfine field of zero.", "By Löwdin's projections, Sb's valence shell holds 1.40 s and 3.62 p electrons, of which the p orbital along the axis of Vzz holds 1.21 electrons, and the two across it 1.20 each on average. These counts move charge from anions to cations, so they compare only between sites with like neighbours, and to about 0.03 electron. In our tests an imbalance of under 0.2 electron followed the gradient poorly. In a few test crystals an s electron was worth about −19 mm/s of shift, and a p electron +1.", "The structure's symmetry would allow no gradient at Sb, but the magnetic order, or a distortion too slight to be shown, breaks that symmetry.", "The remaining notes are on the crystal's structure and ground state.", "Another structure of this formula, one built by analogy with a form of Ni₂HfSb, in space group P6_3/mmc, lies 26 meV per atom below the crystal.", "In its magnetic order, a distortion strains the crystal by up to 2.2%, which is averaged out in the structure that is given."]}, "run_times": {"this_property": ["r²SCAN single point with electric field gradients, 2 runs (8 atoms, spin-polarised): 69 s (1,536 k-points) and 1.8 min (3,240 k-points) on 16 vCPUs (Intel Xeon).", "r²SCAN single point (8 atoms, 720 k-points, spin-polarised): 2.8 min on 4 vCPUs (Intel Xeon).", "Together these used 59 vCPU-minutes."]}}